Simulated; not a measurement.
{"formula": "Sr3W2O9", "space_group": "R-3c", "property": "Bader charges", "method": {"name": "r²SCAN, with Bader's analysis of the density", "program": "our DFT code", "known_error": "In our tests on over 100 crystals, our DFT code's and VASP's mean charges of an element differed by 0.01 e in the median, and by about 0.3 e at most, in perchlorates, where our DFT code's match a calculation with all the electrons."}, "notes": ["Sites are numbered by element in the order of the structure's list, and are given only where an element's atoms differ by 0.05 e or more.", "A Bader charge is not an oxidation state: in a salt it's usually smaller, and in an alloy it also counts how the atoms share the space.", "Our own script averages the atoms' charges, and gives any maximum of the density on a bond between two like atoms of a non-metal or metalloid to those atoms.", "The values leave out spin–orbit coupling.", "The remaining notes are on the crystal's structure and ground state.", "In a wide-gap oxide of Ti, V, Nb, Ta, Mo or W, the gap in r²SCAN is typically 0 to 15% below the measured edge of absorption, by our tests."], "values": {"mean_charges_e": {"Sr": 1.68, "W": 3.02, "O": -1.23}, "charges_of_unlike_sites_e": {"O1": -1.33, "O2": -1.18}, "mean_basin_volumes_Å3": {"Sr": 16.6, "W": 8.7, "O": 13.3}}, "structure": {"cell": {"a": 9.769, "c": 13.559}, "sites": [["Sr", "18e", 0.3253, 0, 0.25], ["W", "12c", 0, 0, 0.1424], ["O", "18e", 0.8493, 0, 0.25], ["O", "36f", 0.005, 0.1706, 0.4132]], "relaxed_in": "r²SCAN", "starting_structure": "a calculated one from the Materials Project"}, "ground_state": {"method": "r²SCAN", "program": "our DFT code", "energy_above_hull_meV_per_atom": 68, "magnetic_order": "none"}, "run_times": {"this_property": ["Our DFT code, r²SCAN single point with Bader charges (28 atoms, 108 k-points): 43 s on 4 vCPUs (AMD EPYC)."]}}